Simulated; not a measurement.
{"formula": "Ba2Gd(CO3)2F3", "space_group": "Pbcn", "property": "phonon spectrum", "method": {"name": "harmonic phonons by finite displacements in r²SCAN", "program": "The DFT code for the forces and phonopy 4.13 for the interpolation, with our own scripts for the force constants and sums", "known_error": "In our tests of r²SCAN on magnetic insulators, mostly with a U, the highest optical frequency at Γ, without any longitudinal shift, was typically 1% from the measured one and at worst 35% (17 crystals), and the entropy, which lacks the spins' part, up to 22% too low (4)."}, "notes": ["The force constants are from frozen waves at 8 distinct wavevectors, on a superlattice that is at least 13 Å across.", "The LO–TO splitting is from Born charges and ε∞ found by perturbation theory with PBEsol, on the crystal as relaxed in PBEsol, so the longitudinal modes and the highest frequency are less sure than the rest.", "The sums over the modes are given whether or not the crystal survives to each temperature, and leave out anharmonicity, thermal expansion and the spins' part.", "An instability between the calculated wavevectors could be missed, as could a weak one to a uniform strain.", "The Debye temperature is that of a Debye spectrum with the same mean frequency, and can lie far from the usual one, which rests on the sound waves.", "The dispersion's lines are in the reciprocal axes of the conventional cell, and run from Γ up to the wave that doubles the primitive cell. A point with * is interpolated, which is least sure for the lowest branches, and can make a real mode imaginary. At ζ = 0 the longitudinal modes have their shift for that direction. Only the lowest and the highest modes are listed, and … stands for the rest.", "Wavevectors q are in the reciprocal axes of the conventional cell.", "The remaining notes are on the crystal's structure and ground state.", "The gap in r²SCAN is typically 20 to 30% too narrow, by our tests.", "r²SCAN can choose the wrong magnetic order, or give one to a crystal that really has none."], "caution": "The crystal's structure or ground state is in some doubt; see the notes after the results.", "values": {"has_imaginary_modes": false, "highest_frequency_cm-1": 1585, "optical_frequencies_at_gamma_cm-1": [52, 60, 64, 67, 69, 72, 73, 79, 79, 81, 82, 86, 88, 92, 93, 94, 98, 102, 102, 102, 104, 106, 109, 111, 111, 115, 117, 127, 129, 130, 130, 132, 134, 138, 142, 147, 148, 149, 152, 153, 158, 158, 161, 163, 163, 174, 175, 177, 181, 182, 185, 187, 189, 190, 195, 196, 196, 196, 198, 198, 201, 202, 208, 212, 216, 216, 216, 218, 221, 222, 223, 225, 229, 230, 231, 232, 233, 233, 237, 241, 242, 243, 246, 247, 250, 254, 255, 258, 259, 259, 260, 262, 262, 264, 265, 270, 272, 272, 272, 274, 275, 278, 278, 280, 287, 287, 288, 293, 295, 316, 328, 330, 331, 339, 340, 341, 342, 694, 694, 697, 698, 698, 698, 699, 699, 712, 712, 716, 717, 720, 720, 728, 728, 844, 844, 846, 846, 850, 851, 854, 855, 1086, 1087, 1088, 1088, 1088, 1088, 1090, 1090, 1380, 1389, 1391, 1400, 1403, 1417, 1419, 1466, 1483, 1495, 1499, 1502, 1511, 1526, 1554, 1585], "frequencies_at_zone_boundary_cm-1": {"q = (0, 0, 1/2)": [30, 30, 36, 36, 65, 65, 66, 66, 74, 74, 82, 82, 84, 84, 84, 84, 91, 91, 93, 93, 101, 101, 103, 103, 105, 105, 106, 106, 115, 115, 122, 122, 135, 135, 136, 136, 141, 141, 151, 151, 151, 151, 157, 157, 160, 160, 162, 162, 178, 178, 179, 179, 184, 184, 188, 188, 192, 192, 196, 196, 200, 200, 201, 201, 206, 206, 215, 215, 216, 216, 217, 217, 224, 224, 227, 227, 232, 232, 236, 236, 237, 237, 244, 244, 246, 246, 248, 248, 251, 251, 257, 257, 260, 260, 261, 261, 263, 263, 274, 274, 274, 274, 280, 280, 284, 284, 285, 285, 285, 285, 314, 314, 322, 322, 329, 329, 341, 341, 347, 347, 694, 694, 698, 698, 698, 698, 699, 699, 712, 712, 717, 717, 720, 720, 728, 728, 844, 844, 846, 846, 850, 850, 854, 854, 1086, 1086, 1088, 1088, 1088, 1088, 1090, 1090, 1383, 1383, 1396, 1396, 1412, 1412, 1463, 1463, 1497, 1497, 1503, 1503, 1517, 1517, 1571, 1571], "q = (1/2, 0, 0)": [39, 39, 42, 42, 64, 64, 69, 69, 74, 74, 77, 77, 84, 84, 85, 85, 89, 89, 97, 97, 98, 98, 104, 104, 109, 109, 112, 112, 120, 120, 123, 123, 127, 127, 132, 132, 136, 136, 142, 142, 153, 153, 153, 153, 165, 165, 166, 166, 173, 173, 174, 174, 187, 187, 190, 190, 195, 195, 196, 196, 202, 202, 208, 208, 208, 208, 213, 213, 217, 217, 219, 219, 223, 223, 224, 224, 232, 232, 236, 236, 238, 238, 239, 239, 247, 247, 252, 252, 255, 255, 259, 259, 261, 261, 262, 262, 269, 269, 272, 272, 275, 275, 275, 275, 281, 281, 283, 283, 292, 292, 304, 304, 320, 320, 336, 336, 339, 339, 343, 343, 695, 695, 696, 696, 700, 700, 700, 700, 714, 714, 714, 714, 724, 724, 725, 725, 845, 845, 845, 845, 853, 853, 853, 853, 1087, 1087, 1087, 1087, 1089, 1089, 1089, 1089, 1385, 1385, 1389, 1389, 1414, 1414, 1445, 1445, 1489, 1489, 1496, 1496, 1548, 1548, 1584, 1584], "q = (1/2, 0, 1/2)": [51, 51, 51, 51, 55, 55, 55, 55, 84, 84, 84, 84, 88, 88, 88, 88, 92, 92, 92, 92, 98, 98, 98, 98, 104, 104, 104, 104, 118, 118, 118, 118, 132, 132, 132, 132, 141, 141, 141, 141, 152, 152, 152, 152, 166, 166, 166, 166, 173, 173, 173, 173, 189, 189, 189, 189, 195, 195, 195, 195, 206, 206, 206, 206, 212, 212, 212, 212, 217, 217, 217, 217, 222, 222, 222, 222, 232, 232, 232, 232, 244, 244, 244, 244, 246, 246, 246, 246, 257, 257, 257, 257, 262, 262, 262, 262, 268, 268, 268, 268, 277, 277, 277, 277, 282, 282, 282, 282, 302, 302, 302, 302, 325, 325, 325, 325, 343, 343, 343, 343, 695, 695, 695, 695, 700, 700, 700, 700, 714, 714, 714, 714, 724, 724, 724, 724, 845, 845, 845, 845, 853, 853, 853, 853, 1087, 1087, 1087, 1087, 1089, 1089, 1089, 1089, 1386, 1386, 1386, 1386, 1434, 1434, 1434, 1434, 1493, 1493, 1493, 1493, 1563, 1563, 1563, 1563], "q = (0, 1/2, 0)": [51, 51, 60, 60, 64, 64, 67, 67, 72, 72, 75, 75, 77, 77, 78, 78, 85, 85, 88, 88, 96, 96, 97, 97, 102, 102, 117, 117, 124, 124, 124, 124, 131, 131, 135, 135, 136, 136, 145, 145, 151, 151, 159, 159, 161, 161, 165, 165, 169, 169, 175, 175, 189, 189, 191, 191, 191, 191, 195, 195, 197, 197, 204, 204, 204, 204, 209, 209, 214, 214, 223, 223, 225, 225, 227, 227, 234, 234, 235, 235, 243, 243, 244, 244, 246, 246, 246, 246, 256, 256, 257, 257, 259, 259, 264, 264, 268, 268, 270, 270, 272, 272, 277, 277, 279, 279, 289, 289, 290, 290, 308, 308, 321, 321, 331, 331, 340, 340, 351, 351, 696, 696, 697, 697, 698, 698, 699, 699, 714, 714, 715, 715, 724, 724, 724, 724, 848, 848, 848, 848, 851, 851, 854, 854, 1087, 1087, 1088, 1088, 1089, 1089, 1089, 1089, 1386, 1386, 1394, 1394, 1408, 1408, 1440, 1440, 1500, 1500, 1509, 1509, 1535, 1535, 1548, 1548], "q = (0, 1/2, 1/2)": [54, 54, 54, 54, 63, 63, 63, 63, 74, 74, 74, 74, 84, 84, 84, 84, 88, 88, 88, 88, 96, 96, 96, 96, 107, 107, 107, 107, 117, 117, 117, 117, 137, 137, 137, 137, 141, 141, 141, 141, 156, 156, 156, 156, 163, 163, 163, 163, 172, 172, 172, 172, 190, 190, 190, 190, 192, 192, 192, 192, 199, 199, 199, 199, 208, 208, 208, 208, 218, 218, 218, 218, 228, 228, 228, 228, 237, 237, 237, 237, 239, 239, 239, 239, 247, 247, 247, 247, 255, 255, 255, 255, 261, 261, 261, 261, 268, 268, 268, 268, 277, 277, 277, 277, 283, 283, 283, 283, 301, 301, 301, 301, 326, 326, 326, 326, 346, 346, 346, 346, 696, 696, 696, 696, 698, 698, 698, 698, 714, 714, 714, 714, 724, 724, 724, 724, 848, 848, 848, 848, 852, 852, 852, 852, 1087, 1087, 1087, 1087, 1089, 1089, 1089, 1089, 1389, 1389, 1389, 1389, 1426, 1426, 1426, 1426, 1505, 1505, 1505, 1505, 1542, 1542, 1542, 1542], "q = (1/2, 1/2, 0)": [55, 55, 64, 64, 65, 65, 68, 68, 69, 69, 74, 74, 76, 76, 79, 79, 83, 83, 85, 85, 93, 93, 99, 99, 106, 106, 111, 111, 120, 120, 126, 126, 131, 131, 135, 135, 137, 137, 142, 142, 154, 154, 160, 160, 162, 162, 166, 166, 170, 170, 175, 175, 187, 187, 188, 188, 194, 194, 196, 196, 202, 202, 204, 204, 206, 206, 209, 209, 212, 212, 216, 216, 222, 222, 230, 230, 233, 233, 234, 234, 239, 239, 242, 242, 242, 242, 248, 248, 252, 252, 258, 258, 263, 263, 264, 264, 271, 271, 272, 272, 274, 274, 276, 276, 278, 278, 290, 290, 298, 298, 304, 304, 324, 324, 328, 328, 341, 341, 346, 346, 695, 695, 696, 696, 699, 699, 700, 700, 714, 714, 715, 715, 724, 724, 724, 724, 848, 848, 848, 848, 851, 851, 852, 852, 1087, 1087, 1088, 1088, 1089, 1089, 1089, 1089, 1388, 1388, 1389, 1389, 1411, 1411, 1440, 1440, 1506, 1506, 1509, 1509, 1536, 1536, 1547, 1547], "q = (1/2, 1/2, 1/2)": [58, 58, 58, 58, 63, 63, 63, 63, 75, 75, 75, 75, 80, 80, 80, 80, 86, 86, 86, 86, 95, 95, 95, 95, 109, 109, 109, 109, 121, 121, 121, 121, 130, 130, 130, 130, 142, 142, 142, 142, 157, 157, 157, 157, 164, 164, 164, 164, 173, 173, 173, 173, 188, 188, 188, 188, 194, 194, 194, 194, 202, 202, 202, 202, 209, 209, 209, 209, 215, 215, 215, 215, 225, 225, 225, 225, 234, 234, 234, 234, 240, 240, 240, 240, 246, 246, 246, 246, 252, 252, 252, 252, 263, 263, 263, 263, 271, 271, 271, 271, 277, 277, 277, 277, 282, 282, 282, 282, 305, 305, 305, 305, 324, 324, 324, 324, 344, 344, 344, 344, 695, 695, 695, 695, 700, 700, 700, 700, 715, 715, 715, 715, 724, 724, 724, 724, 848, 848, 848, 848, 851, 851, 851, 851, 1087, 1087, 1087, 1087, 1089, 1089, 1089, 1089, 1387, 1387, 1387, 1387, 1427, 1427, 1427, 1427, 1508, 1508, 1508, 1508, 1541, 1541, 1541, 1541]}, "dispersion_cm-1": {"(ζ, 0, 0)": {"ζ = 0": [0, 0, 0, 52, 60, 65, 67, 69, 72, 73, 79, 79, 81, 82, 86, 92, 93, "…", 1502, 1526, 1554, 1581, 1585], "ζ = 1/4*": [19, 22, 40, 55, 58, 59, 64, 66, 73, 76, 76, 81, 83, 83, 86, "…", 1498, 1534, 1554, 1582, 1585], "ζ = 1/2": [39, 39, 42, 42, 64, 64, 69, 69, 74, 74, 77, 77, 84, 84, 85, 85, 89, 89, 97, 97, 98, 98, 104, 104, 109, 109, 112, 112, 120, 120, "…", 1445, 1445, 1489, 1489, 1496, 1496, 1548, 1548, 1584, 1584]}, "(0, ζ, 0)": {"ζ = 0": [0, 0, 0, 52, 60, 64, 67, 69, 72, 73, 79, 79, 81, 82, 86, 88, 92, "…", 1511, 1526, 1534, 1554, 1585], "ζ = 1/4*": [28, 31, 48, 58, 60, 61, 63, 68, 72, 73, 76, 78, 78, 82, 85, "…", 1509, 1521, 1537, 1550, 1572], "ζ = 1/2": [51, 51, 60, 60, 64, 64, 67, 67, 72, 72, 75, 75, 77, 77, 78, 78, 85, 85, 88, 88, 96, 96, 97, 97, 102, 102, 117, 117, 124, 124, "…", 1440, 1440, 1500, 1500, 1509, 1509, 1535, 1535, 1548, 1548]}, "(0, 0, ζ)": {"ζ = 0": [0, 0, 0, 52, 60, 64, 67, 69, 73, 73, 79, 80, 81, 82, 86, 88, 92, "…", 1502, 1511, 1526, 1554, 1585], "ζ = 1/4*": [15, 19, 35, 44, 52, 64, 69, 69, 74, 75, 80, 82, 82, 83, 87, "…", 1503, 1513, 1522, 1560, 1581], "ζ = 1/2": [30, 30, 36, 36, 65, 65, 66, 66, 74, 74, 82, 82, 84, 84, 84, 84, 91, 91, 93, 93, 101, 101, 103, 103, 105, 105, 106, 106, 115, 115, "…", 1463, 1463, 1497, 1497, 1503, 1503, 1517, 1517, 1571, 1571]}}, "density_of_states": {"bin_width_cm-1": 100, "percent_of_modes": [14, 23, 29, 6, 0, 0, 5, 5, 5, 0, 5, 0, 0, 2, 3, 4]}, "mean_frequency_cm-1": 436, "mean_frequency_by_element_cm-1": {"Ba": 104, "Gd": 140, "C": 1009, "O": 502, "F": 241}, "debye_temperature_of_the_mean_frequency_K": 836, "widest_gap_cm-1": 331, "branch_groups": [{"branches": 120, "range_cm-1": [0, 363], "kinetic_energy_percent": {"O": 36, "F": 30, "Ba": 20}}, {"branches": 8, "range_cm-1": [694, 700], "kinetic_energy_percent": {"O": 94}}, {"branches": 8, "range_cm-1": [712, 729], "kinetic_energy_percent": {"O": 92}}, {"branches": 8, "range_cm-1": [844, 855], "kinetic_energy_percent": {"C": 78, "O": 22}}, {"branches": 8, "range_cm-1": [1086, 1090], "kinetic_energy_percent": {"O": 99}}, {"branches": 8, "range_cm-1": [1380, 1466], "kinetic_energy_percent": {"C": 73, "O": 27}}, {"branches": 8, "range_cm-1": [1483, 1585], "kinetic_energy_percent": {"C": 73, "O": 27}}], "zero_point_energy_meV_per_atom": 81.0, "vibrational_free_energy_meV_per_atom": {"50 K": 81, "100 K": 78, "200 K": 66, "298 K": 47, "600 K": -48, "1000 K": -225}, "vibrational_entropy_J_per_K_mol_atoms": {"50 K": 2.1, "100 K": 6.9, "200 K": 15.9, "298 K": 22.6, "600 K": 36.6, "1000 K": 48.2}, "isochoric_heat_capacity_J_per_K_mol_atoms": {"50 K": 4.2, "100 K": 10.0, "200 K": 15.5, "298 K": 18.0, "600 K": 21.8, "1000 K": 23.5}, "isochoric_specific_heat_at_298_K_J_per_g_K": 0.415, "mean_on_site_force_constant_N_per_m": {"Ba": 105, "Gd": 241, "C": 897, "O": 388, "F": 71}, "rms_displacement_along_one_axis_at_298_K_Å": {"Ba": 0.09, "Gd": 0.08, "C": 0.089, "O": 0.11, "F": 0.111}, "rms_displacement_along_one_axis_at_0_K_Å": {"Ba": 0.037, "Gd": 0.032, "C": 0.052, "O": 0.063, "F": 0.065}, "rms_displacement_by_axis_at_298_K_Å": {"Ba": {"a": 0.097, "b": 0.09, "c": 0.083}, "Gd": {"a": 0.079, "b": 0.084, "c": 0.076}, "C": {"a": 0.088, "b": 0.091, "c": 0.089}, "O": {"a": 0.106, "b": 0.121, "c": 0.103}, "F": {"a": 0.118, "b": 0.109, "c": 0.105}}}, "structure": {"cell": {"a": 9.521, "b": 6.97, "c": 11.871}, "sites": [["Ba", "8d", 0.1201, 0.2393, 0.0712], ["Gd", "4c", 0, 0.7734, 0.25], ["C", "8d", 0.1944, 0.4791, 0.3219], ["O", "8d", 0.0888, 0.4803, 0.8861], ["O", "8d", 0.1897, 0.4585, 0.7191], ["O", "8d", 0.2025, 0.1181, 0.8583], ["F", "4c", 0, 0.1059, 0.25], ["F", "8d", 0.0956, 0.1493, 0.5756]], "relaxed_in": "r²SCAN", "starting_structure": "a measured one from the Crystallography Open Database"}, "ground_state": {"method": "r²SCAN", "program": "dft", "energy_above_hull_meV_per_atom": 0, "magnetic_order": "ferromagnetic", "kind_of_order_is_decided_in_this_method": false}, "notes_on_the_results": {"notes": ["The optical frequencies at Γ are without the shift of the longitudinal modes, which takes none above the highest.", "The zone's boundary is listed only where a wave doubles the cell. The softest mode there has 45% of its kinetic energy on Ba, 28% on Gd and 16% on O, and moves the atoms mostly along a.", "The forces are those of its calculated ferromagnetic order at 0 K.", "The remaining notes are on the crystal's structure and ground state.", "The magnetic order is undecided, since the lowest states are too close to rank with confidence."]}, "run_times": {"this_property": ["r²SCAN single point, 195 runs (spin-polarised): from 40 s (56 atoms, 16 k-points) to 2.0 min (112 atoms, 8 k-points) on 16 vCPUs (AMD EPYC), summing to 4.6 h.", "PBEsol single point (56 atoms, 12 k-points, spin-polarised): 36 s on 4 vCPUs (AMD EPYC).", "PBEsol single point (56 atoms, 48 k-points, spin-polarised): 34 s on 16 vCPUs (AMD EPYC).", "PBEsol relaxation (56 atoms, 12 k-points, spin-polarised, 6 steps): 20 s on 16 vCPUs (AMD EPYC).", "PBEsol single point with band energies, 3 runs (56 atoms, 48 k-points, spin-polarised): from 43 s (bands at 8 k-points) to 71 s (bands at 46 k-points) on 16 vCPUs (AMD EPYC), summing to 2.8 min.", "PBEsol DFPT permittivity and Born charges with their ground state (56 atoms, 12 k-points, further k-points of its own for the field's response, spin-polarised): 99 s on 16 vCPUs (AMD EPYC).", "phonopy, phonon spectrum and thermal properties from given force constants (56 atoms): 10 s on 4 vCPUs (AMD EPYC).", "phonopy, phonon density of states from given force constants (56 atoms): 4 s on 4 vCPUs (AMD EPYC).", "phonopy, phonon dispersion from given force constants (56 atoms): 3 s on 4 vCPUs (AMD EPYC).", "Together these used 75 vCPU-hours."]}}